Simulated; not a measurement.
{"formula": "Zr6RuIr5", "space_group": "P2/m", "property": "plasma frequency and Fermi velocity", "method": {"name": "r²SCAN", "program": "The DFT code and BoltzTraP2 26.3.1", "known_error": "In our tests on 28 metals, its plasma frequencies missed the measured ones by 13% in the median and were mostly too high, most of all in the magnets Fe and FeSn, at 1.7 and 2.6 times the measured."}, "notes": ["BoltzTraP2 interpolated the bands from 5456 irreducible k-points. The sums over the Fermi surface are at 300 K, without spin–orbit coupling. The plasma frequency is Drude's, unscreened. All electrons are taken to have one mean free path λ, which isn't calculated. Correlations that make electrons heavier are left out."], "structure": {"cell": {"a": 4.775, "b": 6.259, "c": 7.389, "beta": 105.58}, "sites": [["Zr", "2i", 0, 0.2501, 0], ["Zr", "4o", 0.3592, 0.2499, 0.6613], ["Ru", "1d", 0.5, 0, 0], ["Ir", "1e", 0.5, 0.5, 0], ["Ir", "2m", 0.1147, 0, 0.3163], ["Ir", "2n", 0.1113, 0.5, 0.3174]], "relaxed_in": "r²SCAN", "starting_structure": "a calculated one from the Alexandria database"}, "values": {"plasma_frequency_eV": 4.21, "rms_fermi_velocity_1e5_m_per_s": 4.39, "resistivity_times_mean_free_path_1e-16_ohm_m2": 13.3, "lowest_plasma_frequency_eV": 3.44, "highest_plasma_frequency_eV": 4.84, "resistivity_times_mean_free_path_along_best_axis_1e-16_ohm_m2": 9.87, "resistivity_times_mean_free_path_along_worst_axis_1e-16_ohm_m2": 17.4}, "ground_state": {"method": "r²SCAN", "program": "dft", "energy_above_hull_meV_per_atom": 79, "magnetic_order": "none"}, "notes_on_the_results": {"notes": ["The plasma frequency is 4.84 eV at 18° from [10−1], 4.22 along b and 3.44 at 7° from [101], with a root mean square of 4.21. On their own k-mesh, these sums have 0.62 states per eV and atom at the Fermi level.", "The resistivity times λ is 9.87 × 10⁻¹⁶ Ω m² at 21° from [10−1], 15.2 along b and 17.4 at 4° from [101], with a harmonic mean of 13.3."]}, "run_times": {"this_property": ["r²SCAN single point with band energies, 16 runs (12 atoms, 216 k-points): from 13 s (bands at 284 k-points) to 63 s (bands at 909 k-points) on 16 vCPUs, summing to 8.2 min.", "BoltzTraP2, band interpolation and Boltzmann transport, 4 runs (12 atoms): from 3 s (9 bands, 108 irreducible k-points) to 20 s (10 bands, 1,952 irreducible k-points) on 4 vCPUs (AMD EPYC), summing to 33 s.", "BoltzTraP2, band interpolation and Boltzmann transport (12 atoms, 10 bands, 5,456 irreducible k-points): 64 s on 32 vCPUs (AMD EPYC).", "Together these used 2.8 vCPU-hours."]}}